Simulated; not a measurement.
{"formula": "HfMnRh6", "space_group": "P4/mmm", "property": "Bader charges", "method": {"name": "r²SCAN, with Bader's analysis of the density", "program": "our DFT code", "known_error": "In our tests on over 100 crystals, our DFT code's and VASP's mean charges of an element differed by 0.01 e in the median, and by about 0.3 e at most, in perchlorates, where our DFT code's match a calculation with all the electrons."}, "notes": ["A Bader charge is not an oxidation state: in a salt it's usually smaller, and in an alloy it also counts how the atoms share the space.", "Our own script averages the atoms' charges, and gives any maximum of the density on a bond between two like atoms of a non-metal or metalloid to those atoms.", "Electrons between the atoms, as in an electride, count as an atom's unless the density has a maximum there.", "The values leave out spin–orbit coupling.", "The remaining notes are on the crystal's structure and ground state.", "r²SCAN can give a metal moments that are too large, or that the real one lacks, and can choose the wrong order."], "structure": {"cell": {"a": 5.475, "c": 3.851}, "sites": [["Hf", "1a", 0, 0, 0], ["Mn", "1c", 0.5, 0.5, 0], ["Rh", "2f", 0, 0.5, 0], ["Rh", "4k", 0.2567, 0.2567, 0.5]], "relaxed_in": "r²SCAN", "starting_structure": "a calculated one from the Alexandria database"}, "values": {"mean_charges_e": {"Hf": 1.79, "Mn": 0.92, "Rh": -0.45}, "mean_basin_volumes_Å3": {"Hf": 11.5, "Mn": 10.0, "Rh": 15.6}}, "ground_state": {"method": "r²SCAN", "program": "our DFT code", "energy_above_hull_meV_per_atom": 19, "magnetic_order": "antiferromagnetic"}, "run_times": {"this_property": ["Our DFT code, r²SCAN single point with Bader charges (16 atoms, 400 k-points, spin-polarised): 39 s on 16 vCPUs (AMD EPYC)."]}}